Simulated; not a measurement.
{"formula": "TmPO4", "space_group": "I4_1/amd", "property": "the optical frequencies, with the atoms that move in each", "method": {"name": "lattice dynamics at Γ, starting from the crystal as relaxed in BEEF-vdW", "program": "VASP 6.6.1", "run_in": "BEEF-vdW", "as_run": ["VASP calculated the vibrations at Γ from displacements in BEEF-vdW, for the relaxed crystal."], "in_general": "The harmonic frequencies at the zone centre of the primitive cell are calculated in the ground state's own method and magnetic order, for a metal or an insulator. They leave out the longitudinal shift, anharmonicity and the rest of the zone, so they can't show that a crystal is stable. Against 15 or more crystals' measurements, r²SCAN's and HSE06's highest frequency was typically 2 or 3% off, more if soft. Our DFT code gives the force constants, or VASP the forces on displaced atoms, from which our own scripts take them. The scripts impose the crystal's symmetry and the acoustic sum rule, and find the modes.", "caveats": ["Our PAW files hold the 4f electrons of Tm in the core, as those of a trivalent ion, so its 4f moments and levels are left out unless a method treats that shell by name."]}, "notes": ["VASP calculated the vibrations at Γ from displacements in BEEF-vdW, for the relaxed crystal."], "structure": {"origin_choice": 2, "cell": {"a": 6.899, "c": 6.008}, "sites": [["Tm", "4a", 0, 0.75, 0.125], ["P", "4b", 0, 0.25, 0.375], ["O", "16h", 0, 0.075, 0.2132]], "relaxed_in": "BEEF-vdW", "starting_structure": "a measured one from the Crystallography Open Database"}, "values": {"lowest_optical_vibration_at_Γ_in_cm⁻¹": 123, "highest_vibration_at_Γ_without_the_longitudinal_shift_in_cm⁻¹": 1018}, "notes_on_the_results": {"notes": ["Optical vibrations at Γ in cm⁻¹, each with the element that has the largest share of its kinetic energy: 123 (100% O), 128 (×2, 85% Tm), 133 (96% Tm), 182 (×2, 80% O), 187 (×2, 47% O), 233 (100% O), 251 (55% O), 283 (×2, 73% O), 302 (67% O), 317 (100% O), 329 (×2, 97% O), 408 (100% O), 472 (100% O), 498 (×2, 73% O), 542 (100% O), 558 (×2, 80% O), 613 (66% O), 637 (70% O), 943 (100% O), 946 (×2, 58% O), 959 (100% O), 979 (×2, 59% O), 1016 (55% O), 1018 (61% O). In a polar crystal these are the transverse frequencies.", "Each element's frequency in cm⁻¹, if one of its atoms moved in every primitive cell, all in step, with the other atoms held, as a root mean square over sites and directions: Tm 143, P 708 and O 574. The root mean square of all the frequencies at Γ, with the three acoustic ones as zero, is 554 cm⁻¹."]}, "run_times": {"this_calculation": ["VASP, BEEF-vdW forces in one displaced cell for Γ phonons, 8 runs (12 atoms, 4×4×4 k-mesh): 45 to 98 s each on 16 vCPUs, summing to 9.3 min."]}}